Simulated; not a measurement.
{"formula": "Cu7ZnAl4", "space_group": "P-1", "property": "orbital make-up of the electronic states", "method": {"name": "r²SCAN, with Löwdin's projections of the states", "program": "our DFT code", "known_error": "In our tests on 61 crystals, our DFT code and VASP agreed within 0.05 eV on a centre and 1 point on a share nine times in ten, but another choice of orbitals often changes a share by 10 to 60% of itself, and typically moves a centre by 0.1 eV, or by 0.3 for an early metal's d and 0.7 for a metal's p."}, "notes": ["Our DFT code projects the states on free atoms' orbitals, made orthogonal by Löwdin's method, and our own script averages over energy, so counts and shares are approximate.", "A shell's centre is the mean energy of the middle 80% of its filled states, over all its element's atoms, and its marks are the means around their 10% and 90% points. Its count includes its share of the bonds, so a formally empty shell has one too.", "In our tests against measurement (in arXiv:1505.05245 and arXiv:2007.11150), r²SCAN put the d states of Zn and Cd 1.6 to 3.2 eV too high.", "Energies are from the Fermi level, and states are counted down to −12 eV, or −17 for Zn 3d and Al 3p. A shell may have gaps between its marks, so its centre is a mean and needn't be a level. Weight in a distant band can pull a mark far out, and the centre too.", "Densities of states are of both spins, and are converged to about 5%, except beside narrow peaks and in dips. Those at the Fermi level are averaged over about 0.1 eV, so beside a steep edge they take in its tail.", "The rest of the states lies in shells that aren't named, such as most elements' outer s, or in no orbital, as between the atoms. Most metals' empty p shells aren't projected on, so their neighbours' counts and shares take in part of that weight."], "values": {"filled_shells": {"Cu 3d": {"electrons_per_atom": 9.7, "centre_eV": -3.86, "lower_mark_eV": -5.1, "upper_mark_eV": -2.7}, "Zn 3d": {"electrons_per_atom": 9.9, "centre_eV": -8.1, "lower_mark_eV": -8.3, "upper_mark_eV": -7.5}, "Al 3p": {"electrons_per_atom": 2.7, "centre_eV": -4.47, "lower_mark_eV": -8.6, "upper_mark_eV": -0.9}}, "states_at_the_fermi_level_per_eV_per_atom": 0.18, "mean_states_per_eV_per_atom_in_ranges_from_the_fermi_level": {"−1.5 to 0 eV": 0.25, "−0.3 to 0 eV": 0.2, "0 to 0.3 eV": 0.19, "0 to 1.5 eV": 0.24}, "shares_at_the_fermi_level_percent": {"Al 3p": 45, "Cu 3d": 17, "the rest": 38}, "states_at_the_fermi_level_per_eV_per_atom_of_its_element": {"Cu 3d": 0.054, "Zn 3d": 0.007, "Al 3p": 0.25}}, "structure": {"cell": {"a": 5.076, "b": 5.305, "c": 6.111, "alpha": 75.65, "beta": 81.79, "gamma": 72.32}, "sites": [["Cu", "1a", 0, 0, 0], ["Cu", "2i", 0.1762, 0.3262, 0.6653], ["Cu", "2i", 0.252, 0.505, 0.9854], ["Cu", "2i", 0.4028, 0.8394, 0.6529], ["Zn", "1d", 0.5, 0, 0], ["Al", "2i", 0.0886, 0.1892, 0.324], ["Al", "2i", 0.3292, 0.6473, 0.3238]], "relaxed_in": "r²SCAN", "starting_structure": "a calculated one from the Alexandria database"}, "ground_state": {"method": "r²SCAN", "program": "our DFT code", "energy_above_hull_meV_per_atom": 48, "magnetic_order": "none"}, "notes_on_the_results": {"notes": ["Within 1.5 eV of the Fermi level the density of states, per eV and atom and averaged over about 0.1 eV, is highest (0.33) at the lower end of that range. Within 1.5 eV of the Fermi level it is lowest (0.18) at the Fermi level."]}, "run_times": {"this_property": ["Our DFT code, r²SCAN single point with density of states (12 atoms, 336 k-points, 2,002-point k-mesh for the density of states): 82 s on 16 vCPUs (Intel Xeon)."]}}